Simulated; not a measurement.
{"formula": "LiInUBr6", "space_group": "P-31c", "property": "electric field gradients and quadrupole couplings", "method": {"name": "r²SCAN+U (U = 1 eV on uranium)", "program": "dft", "known_error": "In our tests on 74 crystals, none a known magnet or with a U, 83 quadrupole couplings lay typically 10% from the measured ones, but small ones can be far off, and in four salts with nearly degenerate d orbitals Fe's Mössbauer splittings were mostly 1.6 to 3 times too large."}, "notes": ["The gradients are for atoms at rest. Vzz is the tensor's principal value of largest size. A coupling is the size of eQVzz/h, for the isotope's tabulated quadrupole moment Q (Stone, IAEA, INDC(NDS)-0833, 2021).", "Spin–orbit coupling is left out, which can move the gradients at and beside In and U. In our tests it moved some heavy elements' by next to nothing, and Bi's in Bi₂Se₃ by over half.", "The gradients are those of the magnetic state, whose order, uneven filling of the orbitals or slight distortion can give a site a gradient or an asymmetry that the structure's symmetry forbids. Where it makes a site's atoms differ, the largest is given. An NQR line leaves out the hyperfine field of that order, which would split it.", "The remaining notes are on the crystal's structure and ground state.", "The ground state's moments on uranium are the spins alone, without the orbital moments that spin–orbit coupling brings. The real moments on uranium, and their order, may be quite different, or they may vanish.", "In our tests on UO₂, CeO₂ and CeF₃, the gap in r²SCAN+U was about 1 to 3 eV too narrow (against the measured gaps in Chen and Kaltsoyannis, J. Phys. Chem. C 126, 11426, 2022; Lukens et al., Chemical Science, 2023; and Itoh et al., Journal of Luminescence, 2009).", "With spin–orbit coupling a gap in r²SCAN+U is usually too narrow, so it needn't be nearer the real one than the gap without.", "r²SCAN+U can choose the wrong magnetic order, or give one to a crystal that really has none."], "caution": "Some of these results are doubtful; see the notes after them.", "structure": {"cell": {"a": 7.138, "c": 14.346}, "sites": [["Li", "2c", "1/3", "2/3", 0.25], ["In", "2b", 0, 0, 0], ["U", "2d", "2/3", "1/3", 0.25], ["Br", "12i", -0.0021, 0.3651, 0.6374]], "relaxed_in": "r²SCAN+U (U = 1 eV on uranium)", "starting_structure": "a calculated one from the Alexandria database"}, "values": {"sites": {"Li": {"Vzz_1e21_V_per_m2": -0.007, "asymmetry": 0.0, "isotope": "7Li", "quadrupole_coupling_size_MHz": 0.0066, "highest_NQR_line_MHz": 0.0033}, "In": {"Vzz_1e21_V_per_m2": -0.95, "asymmetry": 0.0, "isotope": "115In", "quadrupole_coupling_size_MHz": 17.8, "highest_NQR_line_MHz": 2.97}, "U": {"Vzz_1e21_V_per_m2": null}, "Br": {"Vzz_1e21_V_per_m2": 8.97, "asymmetry": 0.92, "Vzz_axis": "at 84° to its shortest bond (to Li)", "isotope": "79Br", "quadrupole_coupling_size_MHz": 66.9, "highest_NQR_line_MHz": 37.9}}}, "ground_state": {"method": "r²SCAN+U", "program": "dft", "energy_above_hull_meV_per_atom": 56, "magnetic_order": "ferromagnetic", "kind_of_order_is_decided_in_this_method": false}, "notes_on_the_results": {"notes": ["In 10²¹ V/m², Vzz comes out as +7.14 (asymmetry 0.00) at U. That isn't given as a value, since the f shell may be partly filled, and this calculation can't be relied on for which of its orbitals are filled.", "By Löwdin's projections, Br's p orbital along the axis of Vzz holds 1.70 electrons, and the two across it 1.83 each on average. These counts move charge from anions to cations, so they compare only between sites with like neighbours, and to about 0.03 electron. In our tests an imbalance of under 0.2 electron followed the gradient poorly.", "Where the asymmetry is near 1, Vzz's sign and axis say little.", "The remaining notes are on the crystal's structure and ground state.", "The magnetic order is undecided, since the lowest states are too close to rank with confidence. The spins lie 7.1 Å or more apart and hardly couple, so they would be paramagnetic at all but the lowest temperatures.", "The gap depends on the order: in r²SCAN+U and on the same k-points, another state, with opposed spins and no net moment, has a gap that is 0.09 eV wider.", "The electrons with a U may settle in several states, and this is the lowest that a search found in this cell."]}, "run_times": {"this_property": ["r²SCAN+U single point with electric field gradients (18 atoms, 75 k-points, spin-polarised): 14 s on 16 vCPUs (AMD EPYC).", "r²SCAN+U single point (18 atoms, 75 k-points, spin-polarised): 35 s on 16 vCPUs (Intel Xeon).", "Together these used 13 vCPU-minutes."]}}